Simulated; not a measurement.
{"formula": "PdAu2In2", "space_group": "R-3m", "property": "Bader charges", "method": {"name": "r²SCAN, with Bader's analysis of the density", "program": "our DFT code", "known_error": "In our tests on over 100 crystals, our DFT code's and VASP's mean charges of an element differed by 0.01 e in the median, and by about 0.3 e at most, in perchlorates, where our DFT code's match a calculation with all the electrons."}, "notes": ["A Bader charge is not an oxidation state: in a salt it's usually smaller, and in an alloy it also counts how the atoms share the space.", "Our own script averages the atoms' charges, and gives any maximum of the density on a bond between two like atoms of a non-metal or metalloid to those atoms.", "Electrons between the atoms, as in an electride, count as an atom's unless the density has a maximum there.", "The values leave out spin–orbit coupling."], "structure": {"cell": {"a": 4.626, "c": 14.889}, "sites": [["Pd", "3a", 0, 0, 0], ["Au", "6c", 0, 0, 0.2013], ["In", "6c", 0, 0, 0.3956]], "relaxed_in": "r²SCAN", "starting_structure": "a calculated one from the Alexandria database"}, "values": {"mean_charges_e": {"Pd": -0.41, "Au": -0.51, "In": 0.71}, "mean_basin_volumes_Å3": {"Pd": 18.2, "Au": 20.5, "In": 16.4}}, "ground_state": {"method": "r²SCAN", "program": "our DFT code", "energy_above_hull_meV_per_atom": 91, "magnetic_order": "none"}, "run_times": {"this_property": ["Our DFT code, r²SCAN single point with Bader charges (5 atoms, 11×11×11 k-mesh): 16 s on 4 vCPUs (AMD EPYC)."]}}